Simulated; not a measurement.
{"formula": "CsYCrCl6", "space_group": "C2", "property": "orbital make-up of the electronic states", "method": {"name": "r²SCAN+U+rVV10 (U = 1 eV on Cr), with Löwdin's projections of the states", "program": "our DFT code", "known_error": "In our tests on eleven compounds of Cr to Ni, VASP's U, which acts on other orbitals than our DFT code's, gave the d states 1 to 9 points more of the valence edge, in one made the lowest empty state another band's, and moved the d states' centre up by up to 0.4 eV and the anion's p down by up to 0.6 in the five where those were compared, while another choice of orbitals often changes a share by 10 to 60% of itself."}, "notes": ["Our DFT code projects the states on free atoms' orbitals, made orthogonal by Löwdin's method, and our own script averages over energy, so counts and shares are approximate.", "A shell's centre is the mean energy of the middle 80% of its filled states, over all its element's atoms, and its marks are the means around their 10% and 90% points. Its count includes its share of the bonds, so a formally empty shell has one too.", "Energies are from the valence-band top, and states are counted down to −17 eV. A shell may have gaps between its marks, so its centre is a mean and needn't be a level. Weight in a distant band can pull a mark far out, and the centre too.", "The U lowers the filled states of the shell that it acts on and raises the empty ones, so these figures depend on its size.", "The shares of the highest filled and the lowest empty state are means over any states that are degenerate with them. Those within 0.3 eV can differ, since a flatter band nearby can outweigh that state.", "The rest of the states lies in shells that aren't named, such as most elements' outer s, or in no orbital, as between the atoms. Most metals' empty p shells aren't projected on, so their neighbours' counts and shares take in part of that weight.", "The empty d shell of Cs isn't projected on, so the other atoms' shares take in part of that weight.", "The d shell of Y is wide enough to take in part of the neighbours' states, so its weight in the filled states can be too high.", "These states are calculated without spin–orbit coupling, which would split Cs 5p.", "The remaining notes are on the crystal's structure and ground state.", "In our tests on five chlorides and bromides, the gap in r²SCAN with a U was up to 1.5 eV too narrow.", "r²SCAN+U+rVV10 can choose the wrong magnetic order, or give one to a crystal that really has none."], "caution": "The crystal's structure or ground state is in some doubt; see the notes after the results.", "values": {"filled_shells": {"Cs 5p": {"electrons_per_atom": 6.0, "centre_eV": -8.0, "lower_mark_eV": -8.0, "upper_mark_eV": -7.7}, "Y 4d": {"electrons_per_atom": 1.6, "centre_eV": null, "lower_mark_eV": null, "upper_mark_eV": -3.0}, "Cr 3d": {"electrons_per_atom": 4.6, "centre_eV": -1.87, "lower_mark_eV": -4.5, "upper_mark_eV": -0.2}, "Cl 3p": {"electrons_per_atom": 5.5, "centre_eV": -3.53, "lower_mark_eV": -4.7, "upper_mark_eV": -2.6}}, "shares_within_0.3_eV_of_the_valence_band_top_percent": {"Cr 3d": 70, "Cl 3p": 25, "Y 4d": 1, "the rest": 4}, "shares_within_0.3_eV_of_the_conduction_band_bottom_percent": {"Cr 3d": 70, "Cl 3p": 22, "Y 4d": 2, "the rest": 6}, "shares_of_the_highest_filled_state_percent": {"Cr 3d": 69, "Cl 3p": 26, "the rest": 4}, "shares_of_the_lowest_empty_state_percent": {"Cr 3d": 71, "Cl 3p": 20, "Y 4d": 2, "the rest": 7}, "other_spins_edge_below_the_valence_band_top_eV": 2.44, "other_spins_edge_above_the_conduction_band_bottom_eV": 1.46, "top_and_bottom_have_opposite_spins": false}, "structure": {"cell": {"a": 6.878, "b": 11.189, "c": 7.734, "beta": 93.43}, "sites": [["Cs", "2a", 0, 0, 0], ["Y", "2b", 0, 0.343, 0.5], ["Cr", "2b", 0, 0.6852, 0.5], ["Cl", "4c", 0.1318, 0.5306, 0.6873], ["Cl", "4c", 0.1774, 0.8342, 0.6734], ["Cl", "4c", 0.1885, 0.205, 0.7191]], "relaxed_in": "r²SCAN+U+rVV10 (U = 1 eV on Cr)", "starting_structure": "a calculated one from the Alexandria database"}, "ground_state": {"method": "r²SCAN+U+rVV10", "program": "our DFT code", "energy_above_hull_meV_per_atom": 50, "magnetic_order": "ferromagnetic", "kind_of_order_is_decided_in_this_method": false}, "notes_on_the_results": {"notes": ["Part of Y 4d lies far down, among the s bands, which pull its lower mark down to −15.7 eV, and can pull its centre too, which comes out at −5.51 eV, so neither is given as a value.", "The highest energy at which Cs 5p holds most of the states is −7.96 eV, and the next band begins 2.55 eV above that.", "The remaining notes are on the crystal's structure and ground state.", "The magnetic order is undecided, since the lowest states are too close to rank with confidence.", "The electrons with a U may settle in several states, and this is the lowest that a search found in this cell."]}, "run_times": {"this_property": ["Our DFT code, r²SCAN+U+rVV10 single point with density of states (9 atoms, 100 k-points, 700-point k-mesh for the density of states, spin-polarised): 1.8 min on 16 vCPUs (Intel Xeon)."]}}